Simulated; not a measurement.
{"formula": "Cu13As2", "space_group": "P-1", "property": "orbital make-up of the electronic states", "method": {"name": "r²SCAN, with Löwdin's projections of the states", "program": "our DFT code", "known_error": "In our tests on 61 crystals, our DFT code and VASP agreed within 0.05 eV on a centre and 1 point on a share nine times in ten, but another choice of orbitals often changes a share by 10 to 60% of itself, and typically moves a centre by 0.1 eV, or by 0.3 for an early metal's d and 0.7 for a metal's p."}, "notes": ["Our DFT code projects the states on free atoms' orbitals, made orthogonal by Löwdin's method, and our own script averages over energy, so counts and shares are approximate.", "A shell's centre is the mean energy of the middle 80% of its filled states, over all its element's atoms, and its marks are the means around their 10% and 90% points. Its count includes its share of the bonds, so a formally empty shell has one too.", "Energies are from the Fermi level, and states are counted down to −12 eV, or −17 for As 4s and As 4p. A shell may have gaps between its marks, so its centre is a mean and needn't be a level. Weight in a distant band can pull a mark far out, and the centre too.", "Densities of states are of both spins, and are converged to about 5%, except beside narrow peaks and in dips. Those at the Fermi level are averaged over about 0.1 eV, so beside a steep edge they take in its tail."], "caution": "Some of these results are doubtful; see the notes after them.", "values": {"filled_shells": {"Cu 3d": {"electrons_per_atom": 9.8, "centre_eV": -3.18, "lower_mark_eV": -4.7, "upper_mark_eV": -1.9}, "As 4s": {"electrons_per_atom": 1.8, "centre_eV": -11.5, "lower_mark_eV": -13.6, "upper_mark_eV": -2.8}, "As 4p": {"electrons_per_atom": 4.0, "centre_eV": -4.72, "lower_mark_eV": -7.6, "upper_mark_eV": -0.8}}, "states_at_the_fermi_level_per_eV_per_atom": 0.28, "mean_states_per_eV_per_atom_in_ranges_from_the_fermi_level": {"−1.5 to 0 eV": 0.37, "−0.3 to 0 eV": 0.26, "0 to 0.3 eV": 0.29, "0 to 1.5 eV": 0.26}, "shares_at_the_fermi_level_percent": {"Cu 3d": 30, "As 4p": 21, "As 4s": 2, "the rest": 47}, "states_at_the_fermi_level_per_eV_per_atom_of_its_element": {"Cu 3d": 0.094, "As 4s": 0.045, "As 4p": 0.44}}, "structure": {"cell": {"a": 4.409, "b": 5.836, "c": 7.817, "alpha": 71.61, "beta": 74.37, "gamma": 82.21}, "sites": [["Cu", "1a", 0, 0, 0], ["Cu", "2i", 0.0525, 0.4055, 0.7466], ["Cu", "2i", 0.2127, 0.1978, 0.1939], ["Cu", "2i", 0.2628, 0.602, 0.9362], ["Cu", "2i", 0.3168, 0.0024, 0.671], ["Cu", "2i", 0.419, 0.3934, 0.3881], ["Cu", "2i", 0.4809, 0.7974, 0.1241], ["As", "2i", 0.1628, 0.7789, 0.4488]], "relaxed_in": "r²SCAN", "starting_structure": "a calculated one from the Alexandria database"}, "ground_state": {"method": "r²SCAN", "program": "our DFT code", "energy_above_hull_meV_per_atom": 48, "magnetic_order": "none"}, "notes_on_the_results": {"notes": ["Within 1.5 eV of the Fermi level the density of states, per eV and atom and averaged over about 0.1 eV, is highest (0.57) at the lower end of that range. Within 1.5 eV of the Fermi level it is lowest (0.21) at +1.20 eV.", "The rest of the states lies in shells that aren't named, such as most elements' outer s, or in no orbital, as between the atoms. At the Fermi level it is so large that the named shells are a poor description. Most metals' empty p shells aren't projected on, so their neighbours' counts and shares take in part of that weight."]}, "run_times": {"this_property": ["Our DFT code, r²SCAN single point with density of states (15 atoms, 315 k-points, 1,728-point k-mesh for the density of states): 88 s on 16 vCPUs (AMD EPYC)."]}}